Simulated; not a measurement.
{"formula": "HoTe2O5Cl", "space_group": "P-1", "property": "one free layer's structure and bands, and the energy to peel it off the crystal", "method": {"name": "r²SCAN+rVV10, with HSE06 for the gap that is marked so", "program": "our DFT code", "known_error": "In our tests its exfoliation energies lay within the wide scatter of measurements for three crystals and 35% under the one measurement for a fourth, the gaps of 11 monolayers were on average a fifth narrower than tunnelling spectra give on a substrate (which itself narrows them), and the ionisation energies of three dichalcogenides were within 0.15 eV of the usual values on a substrate, so that with the narrow gaps their affinities came out 0.4 to 0.6 eV too large, while wide-gap BN's ionisation energy was 1.5 eV too small. Those tests were all without HSE06."}, "notes": ["The band edges leave out the 4f levels of Ho, which may really lie in the gap and set the ionisation energy or the affinity.", "The layer's values leave out spin–orbit coupling, which can narrow a gap by several tenths of an eV, and move its edges, where they have Te states.", "The shortest contact between the crystal's layers is Te–Cl.", "The layer was relaxed with about 14 Å of vacuum between its images, keeping its symmetry, and wasn't tested for distortions or unstable vibrations. Its cell is converged to about 0.3% by its stress, with any steps made between relaxations in fixed cells.", "The space group and the ground state are the bulk crystal's, as are the sizes of the errors in the later notes, though their warnings about the method hold for the layer too.", "The remaining notes are on the crystal's structure and ground state.", "Ho is calculated as trivalent, with its 4f electrons held in the core, so their moment and levels are left out. Its PAW file is pslibrary's, regenerated with an added f projector that was set by agreement with VASP.", "The gap in r²SCAN+rVV10 is usually too narrow, but the 4f levels that are left out, above all Pr's and Tb's, can really lie inside a wide gap, and make the real one narrower still.", "The ground state's values with spin–orbit coupling are our DFT code's without it, plus the changes that VASP finds in r²SCAN, since our DFT code can't add it with our PAW files that hold 4f electrons in the core."], "caution": "Some of these results are doubtful; see the notes after them.", "values": {"exfoliation_energy_meV_per_Å2": 17.6, "exfoliation_energy_meV_per_atom": 29, "layer_band_gap_eV": 3.32, "layer_gap_is_direct": true, "layer_valence_top_at": "Γ", "layer_conduction_bottom_at": "Γ", "layer_band_gap_hse06_eV": 4.04, "layer_ionisation_energy_eV": 7.08, "layer_electron_affinity_eV": 3.76, "layer_magnetic_order_without_4f_moments": "none", "layer_thickness_between_outermost_nuclei_Å": 8.4, "layer_strain_when_freed_percent": {"least": -0.3, "greatest": -0.1}, "layer_spacing_in_the_crystal_Å": 9.78, "shortest_contact_between_layers_Å": 3.35}, "structure": {"free_layer": {"layer_group_in_its_standard_setting": "p112/a", "cell": {"a": 7.55, "b": 7.86, "gamma": 91.77}, "columns": ["element", "x", "y", "height_Å"], "atoms": [["Ho", 0.75, 0.0, -0.484], ["Ho", 0.25, 0.5, -0.175], ["Ho", 0.75, 0.5, 0.175], ["Ho", 0.25, 0.0, 0.484], ["Te", 0.5612, 0.6434, -2.619], ["Te", 0.9388, 0.3566, -2.619], ["Te", 0.111, 0.809, -2.575], ["Te", 0.389, 0.191, -2.575], ["Te", 0.611, 0.809, 2.575], ["Te", 0.889, 0.191, 2.575], ["Te", 0.0612, 0.6434, 2.619], ["Te", 0.4388, 0.3566, 2.619], ["Cl", 0.25, 0.5, -4.2], ["Cl", 0.75, 0.0, -3.366], ["Cl", 0.25, 0.0, 3.366], ["Cl", 0.75, 0.5, 4.2], ["O", 0.25, 0.0, -3.338], ["O", 0.75, 0.5, -3.32], ["O", 0.1909, 0.2629, -1.545], ["O", 0.3091, 0.7371, -1.545], ["O", 0.003, 0.5432, -1.434], ["O", 0.497, 0.4568, -1.434], ["O", 0.689, 0.7303, -1.133], ["O", 0.811, 0.2697, -1.133], ["O", 0.0328, 0.9264, -1.079], ["O", 0.4672, 0.0736, -1.079], ["O", 0.5328, 0.9264, 1.079], ["O", 0.9672, 0.0736, 1.079], ["O", 0.189, 0.7303, 1.133], ["O", 0.311, 0.2697, 1.133], ["O", 0.503, 0.5432, 1.434], ["O", 0.997, 0.4568, 1.434], ["O", 0.6909, 0.2629, 1.545], ["O", 0.8091, 0.7371, 1.545], ["O", 0.25, 0.5, 3.32], ["O", 0.75, 0.0, 3.338]], "relaxed_in": "r²SCAN+rVV10"}, "bulk_crystal": {"cell": {"a": 7.557, "b": 7.885, "c": 10.084, "alpha": 100.74, "beta": 98.82, "gamma": 91.75}, "sites": [["Ho", "2i", 0.2393, 0.4894, 0.4512], ["Ho", "2i", 0.2541, 0.0065, 0.5189], ["Te", "2i", 0.0055, 0.079, 0.2333], ["Te", "2i", 0.1674, 0.3767, 0.765], ["Te", "2i", 0.3797, 0.7905, 0.2325], ["Te", "2i", 0.4448, 0.7556, 0.762], ["Cl", "2i", 0.173, 0.4247, 0.1539], ["Cl", "2i", 0.3327, 0.1027, 0.9203], ["O", "2i", 0.0321, 0.0756, 0.6449], ["O", "2i", 0.057, 0.4551, 0.6111], ["O", "2i", 0.1685, 0.2039, 0.383], ["O", "2i", 0.1745, 0.9139, 0.1599], ["O", "2i", 0.224, 0.7998, 0.656], ["O", "2i", 0.2865, 0.7422, 0.3854], ["O", "2i", 0.3225, 0.5865, 0.844], ["O", "2i", 0.342, 0.2774, 0.659], ["O", "2i", 0.4712, 0.0061, 0.3535], ["O", "2i", 0.4907, 0.5978, 0.611]], "relaxed_in": "r²SCAN+rVV10", "starting_structure": "a measured one from the Crystallography Open Database"}}, "ground_state": {"method": "r²SCAN+rVV10", "program": "our DFT code", "energy_above_hull_meV_per_atom": 0, "magnetic_order_without_4f_moments": "none"}, "notes_on_the_results": {"notes": ["Where the edges lie is less sure than the gap, since other valleys may come close.", "In HSE06, by our DFT code, at the same positions and without spin–orbit coupling, the layer's gap is 4.04 eV, direct or nearly so. The crystal's gap in HSE06 is 4.00 eV."]}, "run_times": {"this_property": ["Our DFT code, r²SCAN+rVV10 single point, 9 runs (36 atoms): from 13 s (9 k-points, cell with vacuum) to 20 s (3×3×3 k-mesh) on 16 vCPUs (AMD EPYC), summing to 2.5 min.", "Our DFT code, r²SCAN+rVV10 relaxation in a fixed cell, 5 runs (36 atoms, 9 k-points, cell with vacuum): from 24 s (6 steps) to 33 s (7 steps) on 16 vCPUs (AMD EPYC), summing to 2.3 min.", "Our DFT code, r²SCAN+rVV10 single point with band energies, 2 runs (36 atoms, 9 k-points, cell with vacuum): 27 s (bands at 10 k-points) and 42 s (bands at 42 k-points) on 16 vCPUs (AMD EPYC).", "Our DFT code, HSE06 single point with band energies (36 atoms, 6 k-points, bands at 1 k-point, cell with vacuum): 9.8 min on 32 vCPUs (AMD EPYC).", "Our DFT code, HSE06 single point with band energies (36 atoms, 12 k-points, bands at 1 k-point): 8.6 min on 16 vCPUs (AMD EPYC).", "Together these used 9.1 vCPU-hours."]}}